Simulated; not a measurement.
{"formula": "LiYb(CO3)2", "space_group": "C2/c", "property": "Bader charges", "method": {"name": "r²SCAN, with Bader's analysis of the density", "program": "our DFT code", "known_error": "In our tests on over 100 crystals, our DFT code's and VASP's mean charges of an element differed by 0.01 e in the median, and by about 0.3 e at most, in perchlorates, where our DFT code's match a calculation with all the electrons."}, "notes": ["A Bader charge is not an oxidation state: in a salt it's usually smaller, and in an alloy it also counts how the atoms share the space.", "Our own script averages the atoms' charges, and gives any maximum of the density on a bond between two like atoms of a non-metal or metalloid to those atoms.", "The values leave out spin–orbit coupling.", "The remaining notes are on the crystal's structure and ground state.", "r²SCAN binds trivalent Yb too weakly, by about 0.6 eV for each Yb atom beyond its usual error, and divalent YbCl₂ by 0.4, in our tests against measurement. It also puts Yb's filled 4f levels too high, which narrows the gap of a compound of divalent Yb or closes it.", "Beside the open 4f shell of trivalent Ce, Eu or Yb, the gap in r²SCAN usually opens at the 4f levels, and was 4 to 8 times too narrow in our tests on five oxides.", "r²SCAN can choose the wrong magnetic order, or give one to a crystal that really has none."], "structure": {"cell": {"a": 9.585, "b": 7.551, "c": 6.675, "beta": 123.56}, "sites": [["Li", "4e", 0, 0.2484, 0.25], ["Yb", "4e", 0, 0.8089, 0.25], ["C", "8f", 0.2285, 0.4504, 0.6303], ["O", "8f", 0.1177, 0.3312, 0.5638], ["O", "8f", 0.1183, 0.0729, 0.1899], ["O", "8f", 0.1994, 0.4025, 0.0198]], "relaxed_in": "r²SCAN", "starting_structure": "a guess, made by putting other elements into another crystal's structure, and relaxing or resizing it with learned potentials"}, "values": {"mean_charges_e": {"Li": 0.9, "Yb": 2.27, "C": 2.39, "O": -1.33}, "mean_basin_volumes_Å3": {"Li": 3.0, "Yb": 12.1, "C": 3.0, "O": 13.3}}, "ground_state": {"method": "r²SCAN", "program": "our DFT code", "energy_above_hull_meV_per_atom": 0, "magnetic_order": "antiferromagnetic"}, "run_times": {"this_property": ["Our DFT code, r²SCAN single point with Bader charges (20 atoms, 192 k-points, spin-polarised): 68 s on 16 vCPUs (AMD EPYC)."]}}